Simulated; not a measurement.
{"formula": "HfNiGe", "space_group": "Pnma", "property": "Bader charges", "method": {"name": "r²SCAN, with Bader's analysis of the density", "program": "our DFT code", "known_error": "In our tests on over 100 crystals, our DFT code's and VASP's mean charges of an element differed by 0.01 e in the median, and by about 0.3 e at most, in perchlorates, where our DFT code's match a calculation with all the electrons."}, "notes": ["A Bader charge is not an oxidation state: in a salt it's usually smaller, and in an alloy it also counts how the atoms share the space.", "Our own script averages the atoms' charges, and gives any maximum of the density on a bond between two like atoms of a non-metal or metalloid to those atoms.", "Electrons between the atoms, as in an electride, count as an atom's unless the density has a maximum there.", "The values leave out spin–orbit coupling.", "The remaining notes are on the crystal's structure and ground state.", "A real form can lie above another if it is made at high pressure or temperature. DFT can also misrank two forms, as r²SCAN puts rutile above anatase, and hcp Co above bcc."], "structure": {"cell": {"a": 6.49, "b": 3.848, "c": 7.269}, "sites": [["Hf", "4c", 0.0184, 0.25, 0.1902], ["Ni", "4c", 0.1389, 0.25, 0.5622], ["Ge", "4c", 0.2652, 0.25, 0.8851]], "relaxed_in": "r²SCAN", "starting_structure": "a calculated one from the Materials Project"}, "values": {"mean_charges_e": {"Hf": 1.59, "Ni": -0.5, "Ge": -1.09}, "mean_basin_volumes_Å3": {"Hf": 13.8, "Ni": 13.5, "Ge": 18.1}}, "ground_state": {"method": "r²SCAN", "program": "our DFT code", "energy_above_hull_meV_per_atom": 37, "magnetic_order": "none"}, "notes_on_the_results": {"notes": ["The remaining notes are on the crystal's structure and ground state.", "The crystal lies 37 meV per atom above another structure of this formula, one built by analogy with a form of HfNiSn, in space group F-43m."]}, "run_times": {"this_property": ["Our DFT code, r²SCAN single point with Bader charges (12 atoms, 500 k-points): 20 s on 16 vCPUs (AMD EPYC)."]}}